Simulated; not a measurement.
{"formula": "KNaNdTaO5", "space_group": "P4/nmm", "property": "point defect", "of": {"defect": "O vacancy", "site": ["O", "8j", 0.0201, 0.0201, 0.6726]}, "method": {"name": "HSE06 supercell at one k-point, with the atoms held where r²SCAN left them after a search in PBEsol, and corrected for its size", "program": "VASP 6.6.1, with our DFT code for the band gap and the permittivities, and pydefect 0.10.1 for the correction", "known_error": "Seven anion vacancies' levels were 0.5 eV from measured ones on average."}, "notes": ["In such a compound of Ta, HSE06's gap may be too wide as well as too narrow, and the levels' depths err with it.", "The remaining notes are on the crystal's structure and ground state.", "Nd is calculated as trivalent, with its 4f electrons held in the core, so their moment and levels are left out. Its PAW file is pslibrary's, regenerated with an added f projector that was set by agreement with VASP.", "The gap in r²SCAN is usually too narrow, but the 4f levels that are left out, above all Pr's and Tb's, can really lie inside a wide gap, and make the real one narrower still.", "The ground state's values with spin–orbit coupling are our DFT code's without it, plus the changes that VASP finds in r²SCAN, since our DFT code can't add it with our PAW files that hold 4f electrons in the core."], "caution": "Some of these results are doubtful; see the notes after them.", "values": {"host_band_gap_eV": 4.97, "stable_charges": [2, 0], "further_charges_may_be_stable": true, "transition_levels": [{"charges": "+2/0", "above_valence_band_eV": 3.91, "below_conduction_band_eV": 1.06}]}, "structure": {"origin_choice": 2, "cell": {"a": 5.742, "c": 8.246}, "sites": [["K", "2a", 0.75, 0.25, 0], ["Na", "2c", 0.25, 0.25, 0.2409], ["Nd", "2b", 0.75, 0.25, 0.5], ["Ta", "2c", 0.25, 0.25, 0.7431], ["O", "2c", 0.25, 0.25, 0.9664], ["O", "8j", 0.0201, 0.0201, 0.6726]], "relaxed_in": "r²SCAN", "starting_structure": "a calculated one from the Materials Project"}, "ground_state": {"method": "r²SCAN", "program": "our DFT code", "energy_above_hull_meV_per_atom": 0, "magnetic_order_without_4f_moments": "none"}, "notes_on_the_results": {"notes": ["Charges from +2 to 0 were calculated, in a supercell of 72 atoms whose images lie 11.5 Å apart. There, at one mean-value k-point, away from Γ, VASP relaxed eight defect structures with PBEsol, and then, with r²SCAN, the best at each charge that the defect held. A relaxation stops, often at its first step in the second functional, once it is predicted to gain under 4 meV more in the first or 8 meV in the second, and that gain is counted. One that runs out of steps may have up to 50 meV left. The size correction (after Kumagai and Oba) uses a static permittivity of 11.9 to 12.9 by axis. Of two sites it is on the one that is lowest at a charge of +2, by 4.62 eV in PBEsol. Its other charges were started only there, and on another site its levels may differ.", "VASP then ran HSE06 on three of the defect's structures and on the perfect cell, with the atoms held. Those are the states that were stable in r²SCAN or might become so, and the hybrid hasn't tested any other charge. The valence-band top is the perfect cell's highest level, moved by r²SCAN's step from its k-point to the true top, and the gap of 5.0 eV is HSE06's by our DFT code. These values leave out spin–orbit coupling, which hardly changes the ground state's gap. The 4f electrons of Nd are held in the core, so any band edge, level or trapping that they would bring is left out.", "As the Fermi level rises through the gap, the defect's charge goes from +2 to 0. (+2/0) lies 3.91 eV above the valence-band top and 1.06 eV below the conduction-band bottom. It takes more than one electron at once, but there the charge +1 lies 0.04 eV higher, so near that a negative U isn't shown. No negative state was found to be stable in the gap.", "Counting from the valence-band top, the study from r²SCAN's energies, in the same gap, has (+2/+1) at 3.62 eV; (+1/0) at 3.79 eV.", "At a charge of +2, its nearest Ta (at first 1.96 Å away) moves about 0.2 Å outwards, and its nearest Na (at first 2.31 Å away) moves about 0.1 Å outwards. At a charge of 0, its nearest Ta (at first 1.96 Å away) moves about 0.05 Å outwards, and its nearest Na (at first 2.31 Å away) moves by under 0.05 Å on average.", "No run was made at a negative charge, since the search stops where PBEsol shows no level of the defect's own for more electrons, so such a state isn't ruled out."]}, "run_times": {"this_property": ["Our DFT code, r²SCAN single point (18 atoms, 36 k-points): 5 s on 4 vCPUs (AMD EPYC).", "Our DFT code, HSE06 single point (18 atoms, 32 k-points): 19 s on 16 vCPUs (AMD EPYC).", "Our DFT code, r²SCAN single point with band energies (18 atoms, 64 k-points, bands at 4 k-points): 15 s on 4 vCPUs (Intel Xeon).", "Our DFT code, r²SCAN DFPT Γ-point phonons, permittivity and Born charges with their ground state (18 atoms, 36 k-points): 2.6 min on 16 vCPUs (AMD EPYC).", "pydefect, finite-size charge corrections, 9 runs: 2 to 3 s each on 4 vCPUs, summing to 20 s.", "Its runs, timed or not, include those on the perfect crystal, and the semilocal search for the defect's structures."]}}